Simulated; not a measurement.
{"formula": "La2ScInO6", "space_group": "P2_1/c", "property": "spin–orbit splittings at the band edges", "method": {"name": "r²SCAN with spin–orbit coupling", "program": "dft", "known_error": "In our tests on 11 semiconductors with no atom heavier than tellurium, r²SCAN's split-off energies were typically 5% under the measured ones (in Carrier and Wei, arXiv:cond-mat/0403409), while its gaps are usually too narrow, and its spin splittings have had only one test against measurement (Sakano et al., arXiv:1205.3005)."}, "notes": ["The bands, and so the gap, were made self-consistent with spin–orbit coupling, with no atom moved.", "The crystal has an inversion, which with time reversal keeps every level twofold, so no band's spins are split.", "Coordinates of k are in the reciprocal axes of the conventional cell.", "The remaining notes are on the crystal's structure and ground state.", "The gap in r²SCAN is typically 20 to 30% too narrow, by our tests."], "structure": {"cell": {"a": 5.706, "b": 5.872, "c": 9.969, "beta": 124.92}, "sites": [["La", "4e", 0.2638, 0.0488, 0.7507], ["Sc", "2a", 0, 0, 0], ["In", "2d", 0.5, 0, 0.5], ["O", "4e", 0.1403, 0.0385, 0.2457], ["O", "4e", 0.2536, 0.7056, 0.0574], ["O", "4e", 0.3504, 0.1971, 0.0545]], "relaxed_in": "r²SCAN", "starting_structure": "a calculated one from the Alexandria database"}, "values": {"r²SCAN_gap_without_the_coupling_eV": 4.81, "r²SCAN_gap_with_the_coupling_eV": 4.81, "valence_top_at": "zone-boundary point k = (0.5, 0, −1)", "conduction_bottom_at": "zone-boundary point k = (0.5, 0, −1)", "valence_spin_splitting_meV": 0, "valence_spin_splitting_coefficient_α_eV_Å": 0, "conduction_spin_splitting_meV": 0, "conduction_spin_splitting_coefficient_α_eV_Å": 0}, "ground_state": {"method": "r²SCAN", "program": "dft", "energy_above_hull_meV_per_atom": 0, "magnetic_order": "none"}, "notes_on_the_results": {"notes": ["Without the coupling, neither edge is a threefold level that lies clear of the other bands, so no split-off energy is given."]}, "run_times": {"this_property": ["r²SCAN+SOC single point with band energies (20 atoms, 36 k-points, with a search for the band edges over many further k-points): 20 s on 16 vCPUs (AMD EPYC)."]}}